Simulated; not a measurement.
{"series": "Monolayers with Hf on the site of a cation beside H as an adatom", "what_changes": "the host", "about": "These values are gathered from the members' own records, and the series may have further members that aren't given here. A pair of members is compared in the methods that have both. The methods disagree on it if two put it in opposite orders, each by more than any stated margin, and it's otherwise too close to tell if one is within that margin. Signs are counted likewise. A percentage is null where the mean size is within the margin. Agreement between methods doesn't show that they're right.", "quantities": [{"quantity": "the neutral defect's formation energy, with every element from its own phase, in eV", "methods_and_checks": ["Plane-wave DFT, of single defects or pairs in free-standing monolayers, in cells of 72 to 252 sites at Γ, with no spin–orbit coupling. Each charge's lowest shape and spin was searched for, and charged cells are corrected to a lone defect. HSE06, r²SCAN+rVV10 and rev-vdW-DF2 are relaxed on their own lattices. The screened hybrid, whose exact exchange follows the sheet's screening, is a single point on HSE06's structure. X_Y is X on a site of Y, v a vacancy, ad an adatom and i an interstitial. The levels missed their lab check, by about 15% of the gap against 12 that were measured on substrates, and ordered those no better than chance. HSE06's type of doping was right in 24 of 26 cases. No formation energy was checked against a measurement."], "members": [{"member": "Hf_Mo–H_ad in MoS₂", "note": "At the charge 0 the same atoms were 0.2 eV lower as another defect, in HSE06, which isn't counted.", "HSE06": -0.01, "r²SCAN+rVV10": -0.2, "rev-vdW-DF2": 0.1}, {"member": "Hf_W–H_ad in WS₂", "note": "At the charge 0 the same atoms were 0.4 eV lower as another defect, in HSE06, which isn't counted.", "HSE06": -0.03, "r²SCAN+rVV10": -0.26, "rev-vdW-DF2": 0.04}, {"member": "Hf_W–H_ad in WSe₂", "note": "At the charge 0 the same atoms were 0.9 eV lower as another defect, in HSE06, which isn't counted.", "HSE06": -0.31, "r²SCAN+rVV10": -0.5, "rev-vdW-DF2": -0.27}, {"member": "Hf_Mo–H_ad in MoSe₂", "note": "At the charge 0 the same atoms were 0.7 eV lower as another defect, in HSE06, which isn't counted.", "HSE06": -0.04, "r²SCAN+rVV10": -0.16, "rev-vdW-DF2": 0.07}, {"member": "Hf_Mo–H_ad in MoTe₂", "note": "At the charge 0 the same atoms were 1.0 eV lower as another defect, in HSE06, which isn't counted.", "HSE06": -0.23, "r²SCAN+rVV10": -0.3, "rev-vdW-DF2": -0.11}, {"member": "Hf_Pt–H_ad in PtSe₂", "note": "Its reservoir is a metal that HSE06 suits poorly.", "HSE06": -1.69, "r²SCAN+rVV10": -1.92, "rev-vdW-DF2": -1.56}], "agreement": {"margin": 0.1, "all methods": {"on_each_member's_sign": {"agree": 3, "disagree": 0, "too_close_to_tell": 3}, "on_each_pair's_order": {"agree": 9, "disagree": 0, "too_close_to_tell": 6}}, "r²SCAN+rVV10 against HSE06": {"on_each_member's_sign": {"agree": 3, "disagree": 0, "too_close_to_tell": 3}, "on_each_pair's_order": {"agree": 9, "disagree": 0, "too_close_to_tell": 6}, "mean_difference": -0.172, "mean_absolute_difference_as_percent_of_the_mean_size": 44.6, "mean_absolute_difference_in_changes_between_members_as_percent_of_their_mean_size": 12.0}, "rev-vdW-DF2 against HSE06": {"on_each_member's_sign": {"agree": 3, "disagree": 0, "too_close_to_tell": 3}, "on_each_pair's_order": {"agree": 11, "disagree": 0, "too_close_to_tell": 4}, "mean_difference": 0.0967, "mean_absolute_difference_as_percent_of_the_mean_size": 25.1, "mean_absolute_difference_in_changes_between_members_as_percent_of_their_mean_size": 6.4}}}, {"quantity": "the (+1/0) level, in eV above the middle of each method's own gap", "methods_and_checks": ["Plane-wave DFT, of single defects or pairs in free-standing monolayers, in cells of 72 to 252 sites at Γ, with no spin–orbit coupling. Each charge's lowest shape and spin was searched for, and charged cells are corrected to a lone defect. HSE06, r²SCAN+rVV10 and rev-vdW-DF2 are relaxed on their own lattices. The screened hybrid, whose exact exchange follows the sheet's screening, is a single point on HSE06's structure. X_Y is X on a site of Y, v a vacancy, ad an adatom and i an interstitial. The levels missed their lab check, by about 15% of the gap against 12 that were measured on substrates, and ordered those no better than chance. HSE06's type of doping was right in 24 of 26 cases. No formation energy was checked against a measurement."], "members": [{"member": "Hf_Mo–H_ad in MoS₂", "note": "HSE06's gap is 2.22 eV. At the charge +1 the same atoms were 0.3 eV lower as another defect, in r²SCAN+rVV10's rough search, which isn't counted. At the charge 0 the same atoms were 0.2 eV lower as another defect, in HSE06, which isn't counted.", "HSE06": -1.15, "screened hybrid": -1.12, "r²SCAN+rVV10": -1.08, "rev-vdW-DF2": -1.07}, {"member": "Hf_W–H_ad in WS₂", "note": "HSE06's gap is 2.36 eV. The defect overlaps its images, so this value depends on the cell's size. In r²SCAN+rVV10 it moves by -0.12 eV from Γ to the zone's boundary. At the charge +1 the same atoms were 0.5 eV lower as another defect, in r²SCAN+rVV10's rough search, which isn't counted. At the charge 0 the same atoms were 0.4 eV lower as another defect, in HSE06, which isn't counted.", "HSE06": -1.33, "screened hybrid": -1.29, "r²SCAN+rVV10": -1.2}, {"member": "Hf_W–H_ad in WSe₂", "note": "HSE06's gap is 2.08 eV. The defect overlaps its images, so this value depends on the cell's size. In r²SCAN+rVV10 it moves by -0.20 eV from Γ to the zone's boundary. At the charge +1 the same atoms were 1.0 eV lower as another defect, in r²SCAN+rVV10's rough search, which isn't counted. At the charge 0 the same atoms were 0.9 eV lower as another defect, in HSE06, which isn't counted.", "HSE06": -1.25, "screened hybrid": -1.21, "r²SCAN+rVV10": -1.1, "rev-vdW-DF2": -1.04}, {"member": "Hf_Mo–H_ad in MoSe₂", "note": "HSE06's gap is 1.98 eV. The defect overlaps its images, so this value depends on the cell's size. In r²SCAN+rVV10 it moves by -0.12 eV from Γ to the zone's boundary. At the charge +1, r²SCAN+rVV10 has another shape or spin than HSE06, and rev-vdW-DF2 starts from that. At the charge +1 the same atoms were 0.9 eV lower as another defect, in r²SCAN+rVV10's rough search, which isn't counted. At the charge 0 the same atoms were 0.7 eV lower as another defect, in HSE06, which isn't counted.", "HSE06": -1.14, "screened hybrid": -1.09, "r²SCAN+rVV10": -0.99, "rev-vdW-DF2": -0.96}, {"member": "Hf_Mo–H_ad in MoTe₂", "note": "HSE06's gap is 1.57 eV. At the charge 0 the same atoms were 1.0 eV lower as another defect, in HSE06, which isn't counted.", "HSE06": -0.88, "screened hybrid": -0.82, "r²SCAN+rVV10": -0.76, "rev-vdW-DF2": -0.73}, {"member": "Hf_Pt–H_ad in PtSe₂", "note": "HSE06's gap is 1.98 eV.", "HSE06": 0.17, "screened hybrid": 0.19, "r²SCAN+rVV10": 0.17, "rev-vdW-DF2": 0.22}], "agreement": {"margin": 0.1, "all methods": {"on_each_member's_sign": {"agree": 6, "disagree": 0}, "on_each_pair's_order": {"agree": 11, "disagree": 0, "too_close_to_tell": 4}}, "screened hybrid against HSE06": {"on_each_member's_sign": {"agree": 6, "disagree": 0}, "on_each_pair's_order": {"agree": 12, "disagree": 0, "too_close_to_tell": 3}, "mean_difference": 0.04, "mean_absolute_difference_as_percent_of_the_mean_size": 4.1, "mean_absolute_difference_in_changes_between_members_as_percent_of_their_mean_size": 3.0}, "r²SCAN+rVV10 against HSE06": {"on_each_member's_sign": {"agree": 6, "disagree": 0}, "on_each_pair's_order": {"agree": 12, "disagree": 0, "too_close_to_tell": 3}, "mean_difference": 0.103, "mean_absolute_difference_as_percent_of_the_mean_size": 10.5, "mean_absolute_difference_in_changes_between_members_as_percent_of_their_mean_size": 11.6}, "rev-vdW-DF2 against HSE06": {"on_each_member's_sign": {"agree": 5, "disagree": 0}, "on_each_pair's_order": {"agree": 7, "disagree": 0, "too_close_to_tell": 3}, "mean_difference": 0.134, "mean_absolute_difference_as_percent_of_the_mean_size": 14.6, "mean_absolute_difference_in_changes_between_members_as_percent_of_their_mean_size": 13.5}}}, {"quantity": "the (0/-1) level, in eV above the middle of each method's own gap", "methods_and_checks": ["Plane-wave DFT, of single defects or pairs in free-standing monolayers, in cells of 72 to 252 sites at Γ, with no spin–orbit coupling. Each charge's lowest shape and spin was searched for, and charged cells are corrected to a lone defect. HSE06, r²SCAN+rVV10 and rev-vdW-DF2 are relaxed on their own lattices. The screened hybrid, whose exact exchange follows the sheet's screening, is a single point on HSE06's structure. X_Y is X on a site of Y, v a vacancy, ad an adatom and i an interstitial. The levels missed their lab check, by about 15% of the gap against 12 that were measured on substrates, and ordered those no better than chance. HSE06's type of doping was right in 24 of 26 cases. No formation energy was checked against a measurement."], "members": [{"member": "Hf_Mo–H_ad in MoS₂", "note": "HSE06's gap is 2.22 eV. At the charge 0 the same atoms were 0.2 eV lower as another defect, in HSE06, which isn't counted. At the charge -1 the same atoms were 0.2 eV lower as another defect, in r²SCAN+rVV10's rough search, which isn't counted.", "HSE06": -0.22, "screened hybrid": -0.2, "r²SCAN+rVV10": -0.17, "rev-vdW-DF2": -0.21}, {"member": "Hf_W–H_ad in WS₂", "note": "HSE06's gap is 2.36 eV. At the charge 0 the same atoms were 0.4 eV lower as another defect, in HSE06, which isn't counted. At the charge -1 the same atoms were 0.5 eV lower as another defect, in r²SCAN+rVV10's rough search, which isn't counted.", "HSE06": -0.34, "screened hybrid": -0.31, "r²SCAN+rVV10": -0.27, "rev-vdW-DF2": -0.3}, {"member": "Hf_W–H_ad in WSe₂", "note": "HSE06's gap is 2.08 eV. At the charge 0 the same atoms were 0.9 eV lower as another defect, in HSE06, which isn't counted. At the charge -1 the same atoms were 0.9 eV lower as another defect, in r²SCAN+rVV10's rough search, which isn't counted.", "HSE06": -0.37, "screened hybrid": -0.34, "r²SCAN+rVV10": -0.3, "rev-vdW-DF2": -0.3}, {"member": "Hf_Mo–H_ad in MoSe₂", "note": "HSE06's gap is 1.98 eV. At the charge 0 the same atoms were 0.7 eV lower as another defect, in HSE06, which isn't counted. At the charge -1 the same atoms were 0.8 eV lower as another defect, in r²SCAN+rVV10's rough search, which isn't counted.", "HSE06": -0.26, "screened hybrid": -0.24, "r²SCAN+rVV10": -0.22, "rev-vdW-DF2": -0.25}, {"member": "Hf_Mo–H_ad in MoTe₂", "note": "HSE06's gap is 1.57 eV. At the charge 0 the same atoms were 1.0 eV lower as another defect, in HSE06, which isn't counted. At the charge -1 the same atoms were 1.0 eV lower as another defect, in r²SCAN+rVV10's rough search, which isn't counted.", "HSE06": -0.16, "screened hybrid": -0.15, "r²SCAN+rVV10": -0.13, "rev-vdW-DF2": -0.15}, {"member": "Hf_Pt–H_ad in PtSe₂", "note": "HSE06's gap is 1.98 eV.", "HSE06": 0.5, "screened hybrid": 0.57, "r²SCAN+rVV10": 0.52, "rev-vdW-DF2": 0.46}], "agreement": {"margin": 0.1, "all methods": {"on_each_member's_sign": {"agree": 6, "disagree": 0}, "on_each_pair's_order": {"agree": 7, "disagree": 0, "too_close_to_tell": 8}}, "screened hybrid against HSE06": {"on_each_member's_sign": {"agree": 6, "disagree": 0}, "on_each_pair's_order": {"agree": 9, "disagree": 0, "too_close_to_tell": 6}, "mean_difference": 0.03, "mean_absolute_difference_as_percent_of_the_mean_size": 9.7, "mean_absolute_difference_in_changes_between_members_as_percent_of_their_mean_size": 6.9}, "r²SCAN+rVV10 against HSE06": {"on_each_member's_sign": {"agree": 6, "disagree": 0}, "on_each_pair's_order": {"agree": 8, "disagree": 0, "too_close_to_tell": 7}, "mean_difference": 0.0467, "mean_absolute_difference_as_percent_of_the_mean_size": 15.1, "mean_absolute_difference_in_changes_between_members_as_percent_of_their_mean_size": 7.7}, "rev-vdW-DF2 against HSE06": {"on_each_member's_sign": {"agree": 6, "disagree": 0}, "on_each_pair's_order": {"agree": 7, "disagree": 0, "too_close_to_tell": 8}, "mean_difference": 0.0167, "mean_absolute_difference_as_percent_of_the_mean_size": 9.7, "mean_absolute_difference_in_changes_between_members_as_percent_of_their_mean_size": 13.0}}}]}